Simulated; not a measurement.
{"formula": "SrPb2I6", "space_group": "C2/m", "property": "effective masses", "method": {"name": "r²SCAN+rVV10 without spin–orbit coupling or phonons, as the bare bands' conductivity masses, averaged over each edge's carriers at 300 K", "program": "The DFT code and BoltzTraP2 26.3.1", "known_error": "Without spin–orbit coupling, masses in compounds of Tl, Pb, Bi, Po or At can be far off, and in our tests on two lead chalcogenides were about four times the measured ones or more."}, "notes": ["A carrier's mass is the harmonic mean over directions.", "The distance to the next band is the least at one k-point, among the states within 0.1 eV of the edge.", "Spin–orbit coupling on its heavy atoms can change the masses markedly.", "Coordinates of k are in the reciprocal axes of the conventional cell.", "The remaining notes are on the crystal's structure and ground state.", "Without spin–orbit coupling, the gap in r²SCAN+rVV10 of a halide of Tl or Pb is typically about 10% too narrow.", "With spin–orbit coupling a gap in r²SCAN+rVV10 is usually too narrow, so it needn't be nearer the real one than the gap without."], "caution": "Some of these results are doubtful; see the notes after them.", "values": {"electron_mass_mₑ": 0.6, "electron_masses_by_direction_mₑ": {"along b": 0.27, "at 28° from the normal to the ab plane": 0.97, "at 5° from [10−1]": 4.1}, "electron_mass_within_layers_mₑ": 0.43, "electron_density_of_states_mass_mₑ": 1.3, "effective_density_of_conduction_states_at_300_K_per_cm3": 3.9e+19, "conduction_bottom_at": "near k = (0.61, 0, −0.35)", "distance_to_the_next_conduction_band_eV": 0.17, "hole_mass_mₑ": 1.9, "hole_masses_by_direction_mₑ": {"at 3° from [10−1]": 1.6, "at 25° from the normal to the ab plane": 1.9, "along b": 2.3}, "hole_mass_within_layers_mₑ": 2.1, "hole_density_of_states_mass_mₑ": 3.4, "effective_density_of_valence_states_at_300_K_per_cm3": 1.6e+20, "valence_top_at": "near k = (1, 0.24, −0.5)", "distance_to_the_next_valence_band_eV": 0.01}, "structure": {"cell": {"a": 19.399, "b": 4.63, "c": 8.84, "beta": 99.12}, "sites": [["Sr", "2a", 0, 0, 0], ["Pb", "4i", 0.3324, 0, 0.6629], ["I", "4i", 0.171, 0, 0.0819], ["I", "4i", 0.1636, 0, 0.5928], ["I", "4i", 0.501, 0, 0.7398]], "relaxed_in": "r²SCAN+rVV10", "starting_structure": "a calculated one from the Alexandria database"}, "ground_state": {"method": "r²SCAN+rVV10", "program": "dft", "energy_above_hull_meV_per_atom": 6, "magnetic_order": "none"}, "notes_on_the_results": {"notes": ["HSE06 puts the conduction bottom at zone-boundary point k = (1, 0, −0.5), so the electrons' masses may differ from these."]}, "run_times": {"this_property": ["r²SCAN+rVV10 single point with band energies, 6 runs (9 atoms, 25 k-points): from 14 s (bands at 48 k-points) to 50 s (bands at 320 k-points) on 16 vCPUs (Intel Xeon), summing to 2.8 min.", "r²SCAN+rVV10 single point with band energies (9 atoms, 25 k-points, bands at 2 k-points): 15 s on 4 vCPUs (Intel Xeon).", "BoltzTraP2, band interpolation and Boltzmann transport (9 atoms, 5 bands, 723 irreducible k-points): 43 s on 4 vCPUs (AMD EPYC).", "Together these used 48 vCPU-minutes."]}}